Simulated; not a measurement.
{"material": "amorphous As₁₃Si₇Te₈₀", "family": "selector and phase-change alloys", "design": {"base": "Te", "second": "As", "second_percent": 13, "third": "Si", "third_percent": 7, "fourth": null, "fourth_percent": 0}, "nominal_atomic_percent": {"As": 13.0, "Si": 7.0, "Te": 80.0}, "method": "One cell of this glass, which learned potentials quenched from the melt and DFT then relaxed. One cell's values scatter about the glass's. The melts were cooled under a load, which was chosen to bring six trial glasses near their measured densities. So fast a quench leaves more disorder than a real glass has, and the composition may really crystallise or unmix. VASP then calculated the cells in r²SCAN+rVV10 at one k-point, without spin. A cell counts as relaxed if no force is over 0.15 eV/Å. A learned potential proposes how the ions follow a strain or a field, and directions in which it slides are pinned. That can leave one cell's modulus a fifth too high. The moduli are Voigt's averages, an upper bound. Neighbours are counted within 0.4 Å of the sum of their covalent radii but not across four-membered rings, and their means are over the atoms. The mean bond length averages each kind of bond's median. The formation energy is from the elements' crystals and molecules, whose runs had their own cutoff and k-meshes, with no correction. The electrons' responses are plain r²SCAN's. The spectrum is of independent electrons on a finer mesh, with the empty bands raised by HSE06's shift. Tauc's line is fitted where α is 100,000 to 400,000 per cm. The index is at 1550 nm, from that spectrum alone. The index leaves out the defects' absorption, below the Tauc gap or under 0.25 eV in r²SCAN. A nearly gapless cell's index can be a fifth from the others'.", "check_against_measurements": {"summary": "Against measurements on chalcogenide films and glasses, this method's mean error, and its root-mean-square error in a change, were: density 3% low and 4% (32 cases, and 1 with no value); Young's modulus 14% low and 20% (32 cases); index 7% high and 11% (18 cases); dielectric constant κ 4% high and 24% (8 cases, and 2 with no value); Tauc gap 22% low and 29% (27 cases). Over amorphous materials of all sorts, they were 1% high and 2% for 50 bond lengths, and 1% high and 13% for 53 coordination numbers. Between like materials the Tauc gap did no better than predicting no change. There were too few cases to judge dielectric constant κ. No formation energy or thermal conductivity was compared.", "properties": {"density": {"bar": "met", "least_change_taken_as_resolved": "10%"}, "Young's modulus": {"bar": "missed, with an error in a change of 20%, against a bar of 13% and 44% for predicting no change", "least_change_taken_as_resolved": "22%"}, "refractive index": {"bar": "missed, with an error in a change of 11%, against a bar of 3.5% and 22% for predicting no change", "least_change_taken_as_resolved": "13%"}, "mean bond length": {"bar": "missed, with an error in a change of 2.7% among films, against a bar of 2% and 22% for predicting no change", "least_change_taken_as_resolved": "4%"}, "mean coordination number": {"bar": "missed, with an error in a change of 13% (15% among films), against a bar of 10% and 69% for predicting no change", "least_change_taken_as_resolved": "17%"}}, "failed": {"Tauc gap, between like materials": "an error in a change of 29%, against a bar of 9% and 24% for predicting no change"}}, "atoms_in_the_cell": {"As": 12, "Si": 7, "Te": 78}, "density_g_per_cm3": 5.294, "youngs_modulus_gpa": 15.64, "mean_coordination": 2.33, "mean_bond_length_angstrom": 2.694, "formation_energy_ev_per_atom": 0.102, "bulk_modulus_gpa": 14.055, "shear_modulus_gpa": 5.949, "failures": [], "structure_from_the_learned_potential": {"cubic_cell_side_angstrom": 14.923, "positions_angstrom": {"As": [[1.531, 11.131, 13.729], [3.287, 14.004, 2.352], [2.606, 1.694, 8.941], [12.482, 9.005, 1.056], [1.246, 7.944, 8.404], [5.217, 6.235, 14.357], [13.62, 0.698, 0.05], [5.143, 13.505, 10.15], [6.139, 1.295, 1.257], [0.202, 2.607, 12.061], [12.787, 10.654, 2.884], [0.136, 10.083, 8.01]], "Si": [[6.896, 11.829, 12.935], [12.824, 3.357, 12.324], [4.262, 14.676, 4.432], [10.465, 11.238, 13.347], [4.537, 6.414, 7.668], [0.118, 6.773, 6.678], [6.757, 4.456, 14.803]], "Te": [[9.151, 9.309, 7.673], [6.345, 3.762, 2.288], [12.639, 5.717, 13.09], [6.471, 10.331, 4.34], [6.678, 11.421, 10.478], [13.769, 8.67, 11.762], [6.371, 9.487, 7.484], [3.992, 12.743, 6.073], [7.865, 1.461, 9.308], [3.046, 4.795, 14.763], [0.592, 10.583, 5.449], [6.746, 3.643, 6.698], [8.642, 13.807, 3.248], [6.484, 2.258, 13.64], [13.169, 5.03, 1.312], [11.81, 12.737, 1.62], [8.413, 12.935, 7.006], [3.815, 1.852, 11.266], [10.049, 2.638, 3.843], [2.757, 4.812, 8.58], [9.101, 5.418, 14.645], [0.037, 8.001, 4.479], [7.12, 9.385, 13.551], [0.788, 6.652, 12.197], [6.381, 7.081, 9.287], [11.465, 14.64, 4.68], [10.897, 3.515, 6.608], [12.839, 6.438, 7.851], [0.181, 2.813, 0.601], [11.512, 2.026, 14.091], [1.294, 4.638, 6.091], [1.118, 14.024, 6.224], [8.901, 13.202, 13.657], [10.57, 10.415, 10.999], [3.097, 7.934, 11.334], [2.516, 13.57, 13.228], [3.614, 9.437, 13.768], [11.564, 2.871, 10.172], [5.815, 14.406, 7.744], [0.806, 13.923, 3.252], [14.481, 0.083, 12.554], [3.237, 7.527, 2.779], [6.734, 4.65, 11.12], [9.591, 0.693, 7.207], [6.602, 0.644, 4.386], [14.535, 1.967, 3.531], [0.413, 10.945, 2.085], [9.202, 5.682, 11.82], [0.037, 2.383, 9.422], [8.89, 5.069, 7.812], [3.672, 10.624, 1.659], [12.676, 12.719, 8.211], [9.396, 0.874, 1.483], [13.65, 0.89, 6.147], [0.102, 8.441, 0.741], [3.316, 8.496, 6.904], [2.77, 4.778, 2.631], [13.585, 4.552, 4.102], [5.252, 13.431, 14.008], [9.005, 9.399, 3.568], [0.468, 10.827, 11.322], [9.679, 1.323, 11.516], [1.371, 14.147, 9.341], [9.126, 5.133, 2.961], [10.981, 12.08, 6.024], [9.729, 9.239, 14.647], [3.149, 11.963, 9.511], [9.233, 7.476, 5.614], [3.896, 2.042, 5.293], [12.578, 9.212, 7.847], [11.581, 7.099, 2.725], [3.459, 1.43, 1.205], [5.823, 7.275, 1.784], [6.143, 11.86, 1.978], [10.897, 13.082, 10.211], [12.761, 11.979, 14.044], [3.615, 4.66, 11.573], [5.468, 5.717, 5.46]]}}, "structure_relaxed_by_dft": {"cubic_cell_side_angstrom": 15.133, "positions_angstrom": {"As": [[1.702, 11.356, 14.104], [3.357, 14.222, 2.585], [2.425, 1.672, 9.361], [12.754, 8.997, 0.713], [1.635, 8.064, 8.355], [5.024, 6.045, 14.424], [13.523, 0.665, 15.098], [5.212, 13.814, 10.275], [6.37, 1.113, 1.232], [0.043, 2.742, 12.396], [12.878, 10.534, 2.668], [0.428, 10.201, 8.112]], "Si": [[6.732, 12.002, 13.158], [12.924, 3.659, 12.616], [4.368, 14.978, 4.607], [10.381, 11.399, 13.47], [4.752, 6.676, 7.249], [0.238, 6.864, 6.855], [6.641, 4.319, 14.881]], "Te": [[9.816, 9.189, 7.495], [6.369, 3.629, 2.223], [13.054, 6.012, 13.43], [6.656, 10.74, 4.522], [6.379, 11.483, 10.733], [14.062, 8.941, 12.099], [7.07, 9.715, 7.635], [4.19, 12.952, 6.181], [8.205, 1.396, 9.319], [2.787, 4.799, 15.094], [0.301, 10.675, 5.507], [6.931, 3.775, 6.599], [8.687, 13.88, 3.359], [6.567, 2.041, 13.838], [13.61, 5.227, 1.3], [11.807, 12.704, 1.659], [8.867, 12.944, 7.159], [3.663, 1.702, 11.729], [10.242, 2.421, 3.813], [3.218, 4.976, 8.309], [8.93, 5.402, 14.571], [14.96, 8.026, 4.66], [6.888, 9.723, 14.236], [1.108, 7.242, 12.492], [6.599, 7.26, 8.936], [12.216, 14.637, 4.843], [11.114, 3.394, 6.744], [13.398, 6.492, 8.385], [0.228, 2.355, 0.866], [11.607, 2.279, 14.315], [1.321, 4.693, 6.18], [1.073, 14.339, 6.369], [8.812, 13.38, 13.655], [10.444, 10.459, 11.156], [3.21, 8.578, 11.362], [2.532, 13.839, 13.615], [3.768, 9.597, 14.046], [11.426, 3.688, 10.586], [5.991, 14.381, 7.816], [0.852, 14.203, 3.455], [14.562, 0.186, 12.718], [3.268, 7.699, 2.733], [6.712, 4.43, 10.811], [9.88, 0.694, 7.232], [6.768, 0.623, 4.455], [14.645, 2.028, 3.568], [0.305, 10.978, 2.054], [7.835, 6.506, 12.204], [0.113, 2.91, 9.777], [9.142, 5.14, 7.693], [3.756, 10.728, 1.702], [13.052, 12.597, 8.61], [9.629, 0.635, 1.571], [13.838, 0.747, 6.686], [0.171, 8.299, 1.094], [3.494, 8.793, 6.658], [2.708, 4.939, 2.703], [13.676, 4.66, 4.128], [5.226, 13.637, 14.397], [9.049, 9.636, 3.473], [0.35, 11.283, 11.779], [10.004, 1.445, 11.486], [1.13, 14.466, 9.581], [9.108, 4.628, 2.615], [11.267, 12.198, 6.053], [9.751, 9.314, 14.679], [3.061, 12.4, 9.895], [9.514, 7.589, 5.289], [3.968, 2.064, 5.552], [13.143, 9.319, 8.597], [11.66, 7.056, 2.119], [3.707, 1.389, 1.286], [5.768, 7.175, 1.59], [6.14, 12.226, 2.188], [10.971, 13.043, 10.22], [12.626, 12.354, 14.185], [4.025, 4.447, 11.72], [5.871, 5.847, 5.155]]}}, "run_times": ["melt and quench on a learned NEP in LAMMPS, and an anneal on PET-MAD-S 1.6, 6 runs (97 to 104 atoms): 790 to 1,035 s each on 4 vCPUs (AMD EPYC).", "r²SCAN+rVV10 relaxation in VASP, 6 runs (97 to 104 atoms): 1,067 to 3,294 s each on 16 vCPUs (AMD EPYC, Intel Xeon).", "r²SCAN response to a field in VASP (104 atoms): 5,293 s on 16 vCPUs (AMD EPYC).", "r²SCAN+rVV10 force constants in VASP (104 atoms): 955 s on 16 vCPUs (AMD EPYC).", "r²SCAN+rVV10 elastic constants in VASP, 6 runs (97 to 104 atoms): 821 to 2,243 s each on 16 vCPUs (AMD EPYC, Intel Xeon).", "HSE06 levels in VASP, 4 runs (97 to 104 atoms): 245 to 433 s each on 16 vCPUs (AMD EPYC, Intel Xeon).", "r²SCAN optical spectrum in VASP, 4 runs (97 to 104 atoms): 503 to 1,041 s each on 16 vCPUs (AMD EPYC, Intel Xeon).", "r²SCAN response to a field in VASP, with no result, 3 runs: 91 to 209 s each on 16 vCPUs (AMD EPYC, Intel Xeon)."]}